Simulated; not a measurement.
{"formula": "Pt4SnGe", "space_group": "C2/c", "property": "Mössbauer parameters", "of": {"nucleus": "119Sn"}, "method": {"name": "r²SCAN", "program": "dft", "known_error": "In our tests its isomer shifts missed 27 measured ones by 0.12 mm/s on average, and its splittings were typically a quarter off, and too large for tin(II)."}, "notes": ["The parameters are for atoms at rest. Velocities are for the γ ray of 23.87 keV. The splitting has the sign of eQVzz, for the excited level's tabulated quadrupole moment Q of −132 mb (Stone, IAEA, INDC(NDS)-0833, 2021).", "The isomer shift is against CaSnO₃ or SnO₂, from the density at the nucleus by a straight line that is fitted to the measured shifts of 27 sites. How well it ranks similar crystals hasn't been tested.", "Spin–orbit coupling is left out, which can move the gradients at and beside Pt and Sn. In our tests it moved some heavy elements' by next to nothing, and Bi's in Bi₂Se₃ by over half."], "values": {"sites": {"Sn": {"isomer_shift_mm_per_s": 1.64, "quadrupole_splitting_mm_per_s": -1.68, "Vzz_1e21_V_per_m2": 20.2, "asymmetry": 0.19, "Vzz_axis": "at 65° to its shortest bond (to Pt)"}}}, "structure": {"cell": {"a": 14.437, "b": 4.166, "c": 7.096, "beta": 99.24}, "sites": [["Pt", "8f", 0.0787, 0.2046, 0.9407], ["Pt", "8f", 0.1911, 0.2634, 0.6466], ["Sn", "4e", 0, 0.2979, 0.25], ["Ge", "4c", 0.25, 0.25, 0]], "relaxed_in": "r²SCAN", "starting_structure": "a calculated one from the Alexandria database"}, "ground_state": {"method": "r²SCAN", "program": "dft", "energy_above_hull_meV_per_atom": 89, "magnetic_order": "none"}, "notes_on_the_results": {"notes": ["By Löwdin's projections, Sn's valence shell holds 1.45 s and 2.71 p electrons, of which the p orbital along the axis of Vzz holds 0.78 electrons, and the two across it 0.96 each on average. These counts move charge from anions to cations, so they compare only between sites with like neighbours, and to about 0.03 electron. In our tests an imbalance of under 0.2 electron followed the gradient poorly. In a few test crystals an s electron was worth about +3.6 mm/s of shift, and a p electron −0.4."]}, "run_times": {"this_property": ["r²SCAN single point with electric field gradients, 2 runs (12 atoms): 22 s (432 k-points) and 39 s (972 k-points) on 16 vCPUs (Intel Xeon).", "r²SCAN single point (12 atoms, 432 k-points): 39 s on 16 vCPUs (Intel Xeon).", "Together these used 27 vCPU-minutes."]}}